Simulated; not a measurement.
{"series": "Hf on Si's site in different crystals, at a charge of 0, as a scatterer of heat", "what_changes": "the host, in order of its own conductivity", "about": "These values are gathered from the members' own records, and the series may have further members that aren't given here. A pair of members is compared in the methods that have both. The methods disagree on it if two put it in opposite orders, each by more than any stated margin, and it's otherwise too close to tell if one is within that margin. Signs are counted likewise. A percentage is null where the mean size is within the margin. Agreement between methods doesn't show that they're right.", "quantities": [{"quantity": "the thermal resistivity that 1e20 defects per cm³ add at 300 K, in m K/kW", "methods_and_checks": ["Each value is from VASP's force constants in that method, our T-matrix for one defect, and phono3py's Boltzmann equation, with our own sum over the three lowest branches. HSE06 and PBEsol take part of their force constants from r²SCAN, so the three aren't independent. Scattering by free carriers is left out, and for dopants that give them the measured added resistivity is typically four times r²SCAN's. For other impurities r²SCAN's is typically off by a factor of 1.6, either way. Both missed our pass mark of 1.5. Defects nearly always lower the conductivity, so the tally of signs says little here."], "members": [{"member": "ordered SiGe", "r²SCAN": 22.5, "HSE06": 21.2, "PBEsol": 24.5}, {"member": "Si", "r²SCAN": 15.1, "HSE06": 15.0, "PBEsol": 18.4}, {"member": "β-Si3N4", "note": "Our conductivity of pure β-Si3N4 is 1.5 to 2 times the measured one.", "r²SCAN": 11.2, "HSE06": 11.2, "PBEsol": 12.8}, {"member": "4H-SiC", "note": "It's at 2a (0, 0, 0).", "r²SCAN": 5.58, "HSE06": 5.49, "PBEsol": 5.88}, {"member": "3C-SiC", "r²SCAN": 4.58, "HSE06": 4.5, "PBEsol": 4.83}], "agreement": {"all methods": {"on_each_member's_sign": {"agree": 5, "disagree": 0}, "on_each_pair's_order": {"agree": 10, "disagree": 0}}, "HSE06 against r²SCAN": {"on_each_member's_sign": {"agree": 5, "disagree": 0}, "on_each_pair's_order": {"agree": 10, "disagree": 0}, "mean_difference": -0.314, "mean_absolute_difference_as_percent_of_the_mean_size": 2.7, "mean_absolute_difference_in_changes_between_members_as_percent_of_their_mean_size": 5.8}, "PBEsol against r²SCAN": {"on_each_member's_sign": {"agree": 5, "disagree": 0}, "on_each_pair's_order": {"agree": 10, "disagree": 0}, "mean_difference": 1.49, "mean_absolute_difference_as_percent_of_the_mean_size": 12.6, "mean_absolute_difference_in_changes_between_members_as_percent_of_their_mean_size": 17.2}}}, {"quantity": "the fall in the conductivity, as a mean over directions, at 300 K with 1e20 defects per cm³, in per cent", "methods_and_checks": ["Each value is from VASP's force constants in that method, our T-matrix for one defect, and phono3py's Boltzmann equation, with our own sum over the three lowest branches. HSE06 and PBEsol take part of their force constants from r²SCAN, so the three aren't independent. Scattering by free carriers is left out, and for dopants that give them the measured added resistivity is typically four times r²SCAN's. For other impurities r²SCAN's is typically off by a factor of 1.6, either way. Both missed our pass mark of 1.5. Defects nearly always lower the conductivity, so the tally of signs says little here."], "members": [{"member": "ordered SiGe", "r²SCAN": 74.2, "HSE06": 73.9, "PBEsol": 72.5}, {"member": "Si", "r²SCAN": 70.6, "HSE06": 71.5, "PBEsol": 70.1}, {"member": "β-Si3N4", "note": "Our conductivity of pure β-Si3N4 is 1.5 to 2 times the measured one.", "r²SCAN": 70.1, "HSE06": 69.9, "PBEsol": 67.8}, {"member": "4H-SiC", "note": "It's at 2a (0, 0, 0).", "r²SCAN": 69.7, "HSE06": 71.4, "PBEsol": 70.9}, {"member": "3C-SiC", "r²SCAN": 68.6, "HSE06": 69.9, "PBEsol": 69.1}], "agreement": {"margin": 1.0, "all methods": {"on_each_member's_sign": {"agree": 5, "disagree": 0}, "on_each_pair's_order": {"agree": 5, "disagree": 1, "too_close_to_tell": 4}}, "HSE06 against r²SCAN": {"on_each_member's_sign": {"agree": 5, "disagree": 0}, "on_each_pair's_order": {"agree": 6, "disagree": 0, "too_close_to_tell": 4}, "mean_difference": 0.68, "mean_absolute_difference_as_percent_of_the_mean_size": 1.2, "mean_absolute_difference_in_changes_between_members_as_percent_of_their_mean_size": 45.5}, "PBEsol against r²SCAN": {"on_each_member's_sign": {"agree": 5, "disagree": 0}, "on_each_pair's_order": {"agree": 5, "disagree": 1, "too_close_to_tell": 4}, "mean_difference": -0.56, "mean_absolute_difference_as_percent_of_the_mean_size": 1.8, "mean_absolute_difference_in_changes_between_members_as_percent_of_their_mean_size": 76.0}}}, {"quantity": "the guest's mean stiffness against being moved alone, as a change in per cent from that of the atom that it replaces", "methods_and_checks": ["Each value is from VASP's force constants in that method, our T-matrix for one defect, and phono3py's Boltzmann equation, with our own sum over the three lowest branches. HSE06 and PBEsol take part of their force constants from r²SCAN, so the three aren't independent. Scattering by free carriers is left out, and for dopants that give them the measured added resistivity is typically four times r²SCAN's. For other impurities r²SCAN's is typically off by a factor of 1.6, either way. Both missed our pass mark of 1.5."], "members": [{"member": "ordered SiGe", "r²SCAN": 1.0, "HSE06": -3.0, "PBEsol": 0.0}, {"member": "Si", "r²SCAN": -8.0, "HSE06": -11.0, "PBEsol": -11.0}, {"member": "β-Si3N4", "note": "Our conductivity of pure β-Si3N4 is 1.5 to 2 times the measured one.", "r²SCAN": -1.0, "HSE06": -1.0, "PBEsol": 0.0}, {"member": "4H-SiC", "note": "It's at 2a (0, 0, 0).", "r²SCAN": 7.0, "HSE06": 6.0, "PBEsol": 7.0}, {"member": "3C-SiC", "r²SCAN": 10.0, "HSE06": 8.0, "PBEsol": 10.0}], "agreement": {"margin": 2.0, "all methods": {"on_each_member's_sign": {"agree": 3, "disagree": 0, "too_close_to_tell": 2}, "on_each_pair's_order": {"agree": 8, "disagree": 0, "too_close_to_tell": 2}}, "HSE06 against r²SCAN": {"on_each_member's_sign": {"agree": 3, "disagree": 0, "too_close_to_tell": 2}, "on_each_pair's_order": {"agree": 8, "disagree": 0, "too_close_to_tell": 2}, "mean_difference": -2.0, "mean_absolute_difference_as_percent_of_the_mean_size": 37.0, "mean_absolute_difference_in_changes_between_members_as_percent_of_their_mean_size": 22.7}, "PBEsol against r²SCAN": {"on_each_member's_sign": {"agree": 3, "disagree": 0, "too_close_to_tell": 2}, "on_each_pair's_order": {"agree": 9, "disagree": 0, "too_close_to_tell": 1}, "mean_difference": -0.6, "mean_absolute_difference_as_percent_of_the_mean_size": 18.5, "mean_absolute_difference_in_changes_between_members_as_percent_of_their_mean_size": 20.5}}}]}